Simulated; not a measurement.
{"formula": "ZnGa2Sn2", "space_group": "P4/mbm", "property": "plasma frequency and Fermi velocity", "method": {"name": "r²SCAN", "program": "The DFT code and BoltzTraP2 26.3.1", "known_error": "In our tests on 28 metals, its plasma frequencies missed the measured ones by 13% in the median and were mostly too high, most of all in the magnets Fe and FeSn, at 1.7 and 2.6 times the measured."}, "notes": ["BoltzTraP2 interpolated the bands from 1504 irreducible k-points. The sums over the Fermi surface are at 300 K, without spin–orbit coupling. The plasma frequency is Drude's, unscreened. All electrons are taken to have one mean free path λ, which isn't calculated. Correlations that make electrons heavier are left out.", "The remaining notes are on the crystal's structure and ground state.", "r²SCAN puts grey tin, the reference for Sn, about 0.1 eV per atom too far below white tin, the metal (against the real difference in Mehl et al., arXiv:2010.07168). So a metal's formation energy can be about 0.1 eV too high for each Sn atom, as our fit to measured intermetallics also finds, with a wide scatter. That changes its energy above the hull only where elemental Sn is a competing phase."], "caution": "The crystal's structure or ground state is in some doubt; see the notes after the results.", "structure": {"cell": {"a": 6.433, "c": 5.456}, "sites": [["Zn", "2a", 0, 0, 0], ["Ga", "4g", 0.137, 0.637, 0], ["Sn", "4h", 0.2235, 0.7235, 0.5]], "relaxed_in": "r²SCAN", "starting_structure": "a calculated one from the Alexandria database"}, "values": {"plasma_frequency_eV": 7.06, "rms_fermi_velocity_1e5_m_per_s": 10.6, "resistivity_times_mean_free_path_1e-16_ohm_m2": 11.1, "lowest_plasma_frequency_eV": 6.85, "highest_plasma_frequency_eV": 7.47, "resistivity_times_mean_free_path_along_best_axis_1e-16_ohm_m2": 9.6, "resistivity_times_mean_free_path_along_worst_axis_1e-16_ohm_m2": 12.0}, "ground_state": {"method": "r²SCAN", "program": "dft", "energy_above_hull_meV_per_atom": 185, "magnetic_order": "none"}, "notes_on_the_results": {"notes": ["The plasma frequency is 6.85 eV in the ab plane and 7.47 along c, with a root mean square of 7.06. On their own k-mesh, these sums have 0.38 states per eV and atom at the Fermi level.", "The resistivity times λ is 12.0 × 10⁻¹⁶ Ω m² in the ab plane and 9.60 along c, with a harmonic mean of 11.1.", "The remaining notes are on the crystal's structure and ground state.", "The crystal's relaxation moved far from the starting structure."]}, "run_times": {"this_property": ["r²SCAN single point with band energies (10 atoms, 180 k-points, bands at 42 k-points): 25 s on 4 vCPUs (Intel Xeon).", "r²SCAN single point with band energies, 8 runs (10 atoms, 180 k-points): from 5 s (bands at 100 k-points) to 52 s (bands at 1,504 k-points) on 16 vCPUs, summing to 3.2 min.", "BoltzTraP2, band interpolation and Boltzmann transport, 5 runs (10 atoms, 9 bands): from 20 s (42 irreducible k-points) to 37 s (1,504 irreducible k-points) on 4 vCPUs (AMD EPYC), summing to 2.0 min.", "Together these used 62 vCPU-minutes."]}}